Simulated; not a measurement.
{"material": "amorphous Si₃₆Se₅₅Te₉", "family": "infrared chalcogenide glasses", "design": {"base": "Se", "second": "Te", "second_percent": 9, "third": "Si", "third_percent": 36, "fourth": null, "fourth_percent": 0}, "nominal_atomic_percent": {"Se": 55.0, "Si": 36.0, "Te": 9.0}, "method": "One cell of this glass, which learned potentials quenched from the melt and DFT then relaxed. One cell's values scatter about the glass's. The melts were cooled under a load, which was chosen to bring six trial glasses near their measured densities. So fast a quench leaves more disorder than a real glass has, and the composition may really crystallise or unmix. VASP then calculated the cells in r²SCAN+rVV10 at one k-point, without spin. A cell counts as relaxed if no force is over 0.15 eV/Å. A learned potential proposes how the ions follow a strain or a field, and directions in which it slides are pinned. That can leave one cell's modulus a fifth too high. The moduli are Voigt's averages, an upper bound. Neighbours are counted within 0.4 Å of the sum of their covalent radii but not across four-membered rings, and their means are over the atoms. The mean bond length averages each kind of bond's median. The formation energy is from the elements' crystals and molecules, whose runs had their own cutoff and k-meshes, with no correction. The electrons' responses are plain r²SCAN's. The spectrum is of independent electrons on a finer mesh, with the empty bands raised by HSE06's shift. Tauc's line is fitted where α is 100,000 to 400,000 per cm. The index is at 1550 nm, from that spectrum alone. The index leaves out the defects' absorption, below the Tauc gap or under 0.25 eV in r²SCAN. A nearly gapless cell's index can be a fifth from the others'.", "check_against_measurements": {"summary": "Against measurements on chalcogenide films and glasses, this method's mean error, and its root-mean-square error in a change, were: density 3% low and 4% (32 cases, and 1 with no value); Young's modulus 14% low and 20% (32 cases); index 7% high and 11% (18 cases); dielectric constant κ 4% high and 24% (8 cases, and 2 with no value); Tauc gap 22% low and 29% (27 cases). Over amorphous materials of all sorts, they were 1% high and 2% for 50 bond lengths, and 1% high and 13% for 53 coordination numbers. Between like materials the Tauc gap did no better than predicting no change. There were too few cases to judge dielectric constant κ. No formation energy or thermal conductivity was compared.", "properties": {"density": {"bar": "met", "least_change_taken_as_resolved": "10%"}, "Young's modulus": {"bar": "missed, with an error in a change of 20%, against a bar of 13% and 44% for predicting no change", "least_change_taken_as_resolved": "22%"}, "refractive index": {"bar": "missed, with an error in a change of 11%, against a bar of 3.5% and 22% for predicting no change", "least_change_taken_as_resolved": "13%"}, "mean bond length": {"bar": "missed, with an error in a change of 2.7% among films, against a bar of 2% and 22% for predicting no change", "least_change_taken_as_resolved": "4%"}, "mean coordination number": {"bar": "missed, with an error in a change of 13% (15% among films), against a bar of 10% and 69% for predicting no change", "least_change_taken_as_resolved": "17%"}}, "failed": {"Tauc gap, between like materials": "an error in a change of 29%, against a bar of 9% and 24% for predicting no change"}}, "atoms_in_the_cell": {"Se": 55, "Si": 36, "Te": 9}, "density_g_per_cm3": 3.418, "youngs_modulus_gpa": 15.264, "mean_coordination": 2.72, "mean_bond_length_angstrom": 2.324, "formation_energy_ev_per_atom": -0.324, "bulk_modulus_gpa": 13.22, "shear_modulus_gpa": 5.837, "failures": [], "structure_from_the_learned_potential": {"cubic_cell_side_angstrom": 14.637, "positions_angstrom": {"Se": [[3.608, 7.882, 12.058], [1.563, 0.913, 6.056], [3.624, 2.44, 0.31], [12.086, 1.811, 11.728], [14.544, 8.066, 12.803], [11.436, 7.921, 8.054], [10.984, 2.163, 7.03], [5.145, 1.478, 3.97], [9.514, 0.68, 3.823], [0.835, 0.3, 12.553], [8.711, 10.31, 7.325], [5.453, 3.164, 7.68], [8.141, 3.749, 4.951], [12.227, 6.066, 0.654], [2.302, 2.964, 9.202], [5.884, 4.791, 2.308], [5.679, 9.839, 5.238], [2.45, 9.712, 0.436], [4.231, 9.191, 8.458], [12.933, 12.713, 10.795], [9.303, 6.992, 3.211], [4.153, 13.306, 13.868], [7.098, 0.845, 12.209], [2.534, 6.113, 7.972], [14.158, 0.544, 8.932], [9.746, 13.978, 10.029], [11.827, 4.027, 3.845], [0.397, 8.808, 8.724], [7.133, 14.184, 0.99], [7.327, 13.164, 5.163], [7.315, 12.001, 12.439], [4.51, 11.999, 2.793], [11.701, 11.877, 2.902], [2.646, 6.041, 0.684], [1.982, 8.74, 5.314], [8.658, 5.601, 0.122], [11.125, 2.222, 0.922], [0.706, 11.315, 3.184], [1.79, 0.437, 2.646], [9.064, 4.784, 8.373], [1.636, 4.625, 12.458], [13.795, 11.332, 6.266], [10.297, 9.927, 11.09], [12.915, 0.541, 4.242], [2.512, 4.252, 3.97], [7.464, 8.474, 12.541], [6.116, 6.546, 6.319], [14.253, 11.61, 14.127], [7.797, 7.8, 9.314], [10.364, 13.74, 13.496], [8.019, 10.722, 2.353], [5.635, 8.152, 0.786], [14.128, 3.641, 6.593], [10.739, 13.119, 6.741], [10.489, 9.034, 0.135]], "Si": [[10.045, 7.98, 9.871], [8.835, 3.0, 6.984], [8.627, 13.791, 11.983], [9.858, 10.754, 3.734], [4.444, 4.572, 0.558], [1.576, 6.85, 11.76], [1.264, 10.929, 5.395], [0.937, 6.744, 9.486], [8.172, 6.667, 7.363], [6.884, 6.844, 13.994], [4.824, 10.969, 7.121], [1.066, 10.026, 13.271], [12.421, 4.03, 1.616], [1.142, 2.612, 3.043], [9.737, 8.398, 12.687], [0.64, 3.594, 10.672], [11.435, 14.254, 11.559], [6.455, 11.486, 3.879], [10.16, 6.99, 1.107], [9.13, 11.828, 5.683], [4.742, 3.715, 3.965], [10.51, 8.573, 4.348], [3.928, 1.01, 2.11], [0.739, 2.098, 7.807], [4.947, 13.713, 1.342], [14.602, 2.127, 4.988], [14.233, 1.492, 11.027], [0.12, 12.77, 12.199], [13.326, 10.751, 4.092], [6.34, 13.765, 13.51], [10.89, 0.403, 5.606], [11.286, 1.93, 3.136], [6.09, 4.325, 5.804], [2.327, 8.355, 7.536], [9.719, 8.335, 6.573], [3.618, 7.885, 14.386]], "Te": [[10.624, 6.301, 11.656], [12.961, 8.255, 3.98], [2.836, 12.423, 6.612], [13.606, 5.161, 9.636], [5.688, 4.85, 13.041], [0.107, 3.427, 0.926], [6.087, 12.381, 8.65], [1.941, 11.304, 11.289], [7.202, 1.302, 7.853]]}}, "structure_relaxed_by_dft": {"cubic_cell_side_angstrom": 14.673, "positions_angstrom": {"Se": [[3.649, 7.855, 12.093], [1.49, 0.887, 6.026], [3.679, 2.431, 0.264], [12.211, 1.733, 11.846], [14.632, 8.009, 12.826], [11.416, 7.984, 8.033], [11.0, 2.21, 6.944], [5.114, 1.498, 3.947], [9.516, 0.721, 3.77], [0.936, 0.224, 12.542], [8.651, 10.35, 7.339], [5.487, 3.119, 7.682], [8.113, 3.752, 4.914], [12.262, 6.175, 0.684], [2.316, 2.946, 9.159], [5.9, 4.804, 2.322], [5.65, 9.906, 5.278], [2.45, 9.655, 0.462], [4.21, 9.235, 8.465], [13.056, 12.686, 10.821], [9.317, 7.028, 3.197], [4.238, 13.32, 13.892], [7.24, 0.781, 12.29], [2.527, 6.146, 7.948], [14.166, 0.558, 8.951], [9.847, 13.938, 10.118], [11.869, 4.077, 3.865], [0.379, 8.802, 8.783], [7.133, 14.263, 1.074], [7.326, 13.231, 5.117], [7.443, 11.979, 12.628], [4.494, 12.06, 2.809], [11.671, 11.907, 2.927], [2.691, 6.015, 0.702], [1.929, 8.821, 5.347], [8.699, 5.648, 0.106], [11.136, 2.338, 0.912], [0.665, 11.355, 3.205], [1.739, 0.507, 2.594], [9.067, 4.792, 8.331], [1.713, 4.574, 12.466], [13.802, 11.439, 6.294], [10.277, 9.981, 11.085], [12.904, 0.572, 4.205], [2.494, 4.267, 4.026], [7.471, 8.473, 12.544], [6.089, 6.541, 6.352], [14.317, 11.572, 14.146], [7.793, 7.771, 9.358], [10.517, 13.685, 13.576], [7.998, 10.697, 2.395], [5.663, 8.163, 0.785], [14.137, 3.657, 6.613], [10.689, 13.183, 6.745], [10.471, 9.117, 0.105]], "Si": [[10.044, 8.025, 9.866], [8.841, 3.005, 6.947], [8.755, 13.749, 12.093], [9.835, 10.787, 3.77], [4.487, 4.557, 0.56], [1.628, 6.803, 11.769], [1.24, 11.02, 5.434], [0.961, 6.738, 9.507], [8.16, 6.695, 7.368], [6.914, 6.87, 14.029], [4.847, 11.048, 7.198], [1.091, 9.975, 13.317], [12.424, 4.134, 1.639], [1.105, 2.67, 3.047], [9.747, 8.453, 12.695], [0.697, 3.547, 10.691], [11.56, 14.212, 11.626], [6.434, 11.522, 3.898], [10.172, 7.072, 1.09], [9.09, 11.875, 5.699], [4.727, 3.74, 3.97], [10.491, 8.604, 4.371], [3.903, 1.028, 2.09], [0.714, 2.091, 7.795], [4.947, 13.76, 1.356], [14.59, 2.159, 4.983], [14.329, 1.447, 11.068], [0.196, 12.736, 12.228], [13.322, 10.828, 4.127], [6.441, 13.774, 13.61], [10.874, 0.414, 5.565], [11.287, 1.993, 3.123], [6.088, 4.323, 5.818], [2.308, 8.399, 7.554], [9.671, 8.372, 6.577], [3.643, 7.856, 14.423]], "Te": [[10.728, 6.39, 11.67], [12.947, 8.327, 4.055], [2.847, 12.484, 6.657], [13.677, 5.127, 9.697], [5.745, 4.852, 13.08], [0.084, 3.528, 0.936], [6.083, 12.462, 8.715], [2.014, 11.25, 11.346], [7.254, 1.258, 7.783]]}}, "run_times": ["melt and quench on a learned NEP in LAMMPS, and an anneal on PET-MAD-S 1.6, 6 runs (100 atoms): 1,172 to 1,219 s each on 4 vCPUs (AMD EPYC).", "r²SCAN+rVV10 relaxation in VASP, 6 runs (100 atoms): 568 to 1,826 s each on 16 vCPUs (AMD EPYC, Intel Xeon).", "r²SCAN response to a field in VASP, 4 runs (100 atoms): 1,859 to 4,955 s each on 16 vCPUs (AMD EPYC, Intel Xeon).", "r²SCAN+rVV10 force constants in VASP, 4 runs (100 atoms): 650 to 988 s each on 16 vCPUs (AMD EPYC, Intel Xeon).", "r²SCAN+rVV10 elastic constants in VASP, 6 runs (100 atoms): 707 to 1,497 s each on 16 vCPUs (AMD EPYC, Intel Xeon).", "HSE06 levels in VASP, 4 runs (100 atoms): 179 to 211 s each on 16 vCPUs (AMD EPYC, Intel Xeon).", "r²SCAN optical spectrum in VASP, 4 runs (100 atoms): 378 to 912 s each on 16 vCPUs (AMD EPYC, Intel Xeon)."]}